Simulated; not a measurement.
{"step": "CH3Cl* → CH3* + Cl*", "face": "ZrSi₂(021)", "about": "Part of a network of reactions for the thermal atomic layer deposition of ZrSi2 on itself. The slab was cut from the crystal at rev-vdW-DF2's lattice (a = 3.698, b = 14.789, c = 3.674 Å), and is 8.9 Å thick, with its lowest 56% of atoms held and Si outermost. In rev-vdW-DF2 it had the lowest surface energy, by only 2.8%, of 36 endings of 9 low-index faces that aren't polar, each in its smallest cell, at chemical potentials midway between those of the film's equilibria with its two neighbouring solids. In rev-vdW-DF2's tests of this slab with Cl, CO and an adatom, a finer k-mesh than the energies' moved an energy of adsorption by up to 0.02 eV (1.3%), a wider cell (where the site was the same) by 0.03 eV (2.3%), and more held layers by 0.10 eV (7.1%), where the percentages are of those energies' mean size. By rev-vdW-DF2's static energies this ending would take up more Si even at the film's Si-poor limit, so a lone fragment here binds to a face that would probably be partly covered.", "method": "Plane-wave PAW DFT in our DFT code. rev-vdW-DF2 made the structures and vibrations, from starts that learned potentials proposed, and r²SCAN+rVV10, optB88-vdW and RPBE are single points on those structures. optB88-vdW is close kin to rev-vdW-DF2, so their agreement shows little, and RPBE has no dispersion, so it binds large fragments too weakly. A star marks what is adsorbed. Each fragment is alone in its cell on a clean face, where a film that grows is crowded and rough. Energies are electronic, with no zero-point energy unless they say so. The slab is Zr18Si36, with its lowest 30 atoms held, in a cell of 0.92 nm² by 25 Å, with a dipole correction. Its k-mesh is 2×2 shifted for structures and 3×3 for energies, which are extrapolated from a Gaussian smearing of 0.2 eV. Each energy had a search for lower electronic states. rev-vdW-DF2's also tested for a magnet, and the other methods have spin only where it found one. Wavenumbers are with the slab held still, so by the reduced mass the stretch of a bond to one of its atoms is too low, by up to about half where that atom is much the lighter. Reactants and products are each at their lowest found, and apart, from runs that aren't among those timed here. Free molecules and solids were relaxed in rev-vdW-DF2 too, in cells and meshes of their own, and each method has one cutoff for them and the slab. Atoms count as bonded within 1.22 times the sum of their covalent radii plus 0.1 Å, and hollows of different stacking aren't told apart.", "search": "The learned potential PET-MAD began 18 scans and 40 guesses with the bonds half made, and refined the lowest, which it also tried at 24 other places. Another learned potential climbed from 32 copies of the lowest tops. DFT tried 4 of the lowest paths, and a lower one may exist. Moves between sites and conformers are taken to be faster than the step. One calculator jumped between all these structures, which is the likely cause of any warning on its trajectory's energy.", "known_errors": ["Against 15 barriers of small molecules on Ru, Rh, Ir and NiAl, derived from measurements (three are those of functionals that match molecular beams, one of them RPBE), the mean absolute error was 0.41 eV (46% of the mean size) in rev-vdW-DF2, 0.50 (55%) in r²SCAN+rVV10, 0.35 (39%) in optB88-vdW and 0.16 (18%) in RPBE. On average rev-vdW-DF2 put the 7 from the gas 0.56 eV (77%) too low, the 5 splittings on the surface 0.29 eV (31%) too low and the 3 recombinations 0.28 eV (22%) too high. In rev-vdW-DF2, 29 differences between them of over 0.2 eV (0.87 on average) were 58% off, and 86% had the right sign. So rev-vdW-DF2 missed our pass mark (0.2 eV and 25%, with differences under 50% off and 85% right in sign). RPBE met it. Trends between faces are barely tested. No measured case had a halogen, a precursor or a large ligand, or was on Mo or a silicide.", "A random 162 steps were searched again on PET-MAD alone, about three times as hard and from another seed. In rev-vdW-DF2 its top was over 0.1 eV lower (about 14% of a typical barrier) in 24, and that much higher in 11. Only 10 of the lower ones were converged saddles that lead to the products, and those were at most 0.5 eV lower.", "As a test of the program alone, VASP made r²SCAN+rVV10 single points on the same structures for 1099 steps of smaller fragments without spin. Its barriers differed from our DFT code's by a mean 0.004 eV (0.6% of their mean size), and by at most 0.03."], "outcome": "The top is a saddle that was converged on DFT's forces, with a negative curvature along its mode. DFT relaxations from its two sides gave the structures before and after it. Those could stop at 0.05 eV/Å, so either may be a shelf and no true minimum.", "top_above_the_reactants_eV": {"rev-vdW-DF2": 0.47, "r²SCAN+rVV10": 0.34, "optB88-vdW": 0.44, "RPBE": 0.46, "range": "0.13 eV, 30% of their mean size (0.13 eV without RPBE)"}, "top_above_the_free_molecule_eV": {"rev-vdW-DF2": 0.0, "r²SCAN+rVV10": -0.14, "optB88-vdW": -0.06, "RPBE": 0.55, "range": "0.69 eV, 368% of their mean size (0.14 eV without RPBE)", "signs": "differ, but only by RPBE's"}, "reaction_energy_eV": {"rev-vdW-DF2": -2.41, "r²SCAN+rVV10": -2.68, "optB88-vdW": -2.37, "RPBE": -2.18, "range": "0.50 eV, 21% of their mean size (0.31 eV without RPBE)", "signs": "agree"}, "rates": {"about": "By transition-state theory, at kT/h over the highest in free energy of the top and the two sides, with no tunnelling, diffusion or count of equivalent paths. Where two fragments meet, a constant is per site, and is to be multiplied by both coverages. The adsorbate's atoms vibrate harmonically on a rigid slab, with imaginary modes and those under 50 cm⁻¹ raised to that, which understates the entropy of what is loosely bound.", "°C": [200, 300, 400], "forward": {"rev-vdW-DF2_zero_point_change_to_the_top_eV": -0.11, "rev-vdW-DF2_prefactor_over_the_top_at_300_°C_per_s": "2.4e+13", "log10_rate_constant_per_s": {"rev-vdW-DF2": [9.4, 10.2, 10.8], "r²SCAN+rVV10": [10.8, 11.3, 11.7], "optB88-vdW": [9.7, 10.5, 11.0], "RPBE": [9.6, 10.3, 10.9], "range": [1.4, 1.1, 0.9], "range_without_RPBE": [1.4, 1.1, 0.9]}}, "backward": {"rev-vdW-DF2_zero_point_change_to_the_top_eV": -0.06, "rev-vdW-DF2_prefactor_over_the_top_at_300_°C_per_s": "1.9e+14", "log10_rate_constant_per_s": {"rev-vdW-DF2": [-15.8, -10.5, -6.7], "r²SCAN+rVV10": [-17.4, -11.7, -7.8], "optB88-vdW": [-15.1, -9.9, -6.2], "RPBE": [-13.3, -8.4, -4.9], "range": [4.1, 3.3, 2.9], "range_without_RPBE": [2.3, 1.8, 1.6]}}, "from_the_gas": {"about": "Of an ideal gas that is trapped at every collision, and then either leaves or takes this step, on 15 sites a nm².", "collisions_per_site_and_s_at_10_Pa": [11000.0, 10000.0, 9500.0], "log10_chance_per_collision": {"rev-vdW-DF2": [-1.5, -1.5, -1.4], "r²SCAN+rVV10": [-0.3, -0.4, -0.5], "optB88-vdW": [-1.0, -1.0, -1.0], "RPBE": [-7.4, -6.3, -5.5], "range": [7.1, 5.9, 5.0], "range_without_RPBE": [1.2, 1.1, 0.9]}}}, "in_rev-vdW-DF2": {"apart": {"CH3Cl*": "Cl to 1 Zr", "CH3*": "C to 1 Si and 1 Zr; H to 1 Zr", "Cl*": "Cl to 1 Si and 1 Zr"}, "along_the_path": {"before": {"eV_against_the_top_on_the_structures_mesh": -0.5, "parting_C1–Cl5_Å": 1.83, "bonded": "Cl to 1 Zr"}, "top": {"eV_against_the_top_on_the_structures_mesh": 0.0, "parting_C1–Cl5_Å": 2.35, "bonded": "Cl to 1 Si and 1 Zr"}, "after": {"eV_against_the_top_on_the_structures_mesh": -2.2, "parting_C1–Cl5_Å": 4.45, "bonded": "C to 1 Si; Cl to 1 Si and 1 Zr"}}, "at_the_top": {"bonds_to_the_slab_Å": {"Cl5–Si(s)": [2.4], "Cl5–Zr(s)": [2.65]}, "own_bonds_Å": {"C1–H2": 1.09, "C1–H3": 1.09, "C1–H4": 1.09}, "bader_charge_e": -0.46, "bader_charges_e": {"C1": -0.05, "H2": 0.05, "H3": 0.05, "H4": 0.05, "Cl5": -0.55}, "work_function_eV": {"clean": 4.95, "with_it": 4.51}, "d_band_centre_of_the_bonded_atoms_when_clean_eV": 1.3, "moment_of_the_cell_μB": 0.81, "largest_move_of_a_slab_atom_Å": 0.27, "wavenumbers_cm-1": "318i 17 57 72 111 147 192 539 547 854 1366 1367 3014 3177 3183", "structure_Å": "C1 0.00 0.00 3.17; H2 -0.69 -0.84 3.25; H3 -0.38 0.94 2.79; H4 0.83 0.04 3.88; Cl5 1.19 -0.70 1.27; Zr(s) 0.11 0.04 -1.03; Si(s) 2.42 -1.51 -0.62"}}, "notes": ["No barrier was sought between the gas and its adsorbed state."], "run_times": ["a search for a fragment's poses with the learned potential PET-MAD (59 atoms): 134 s on 16 vCPUs (Intel Xeon).", "a search for a step's saddles with the learned potential PET-MAD (59 atoms): 471 s on 16 vCPUs (Intel Xeon).", "rev-vdW-DF2 search for a saddle and its ends in our DFT code, with the learned potential PET-MAD choosing the steps, 3 runs (59 atoms): 424 to 4,079 s each on 16 vCPUs (AMD EPYC, Intel Xeon).", "rev-vdW-DF2 relaxation of a slab in our DFT code (54 atoms): 18 s on 16 vCPUs (AMD EPYC).", "rev-vdW-DF2 single point on a slab in our DFT code, with a search for lower electronic states, 4 runs (54 to 59 atoms): 11 to 193 s each on 16 vCPUs (AMD EPYC).", "r²SCAN+rVV10 single point on a slab in our DFT code, with a search for lower electronic states, 3 runs (54 to 59 atoms): 105 to 174 s each on 16 vCPUs (AMD EPYC, Intel Xeon).", "optB88-vdW single point on a slab in our DFT code, with a search for lower electronic states, 3 runs (54 to 59 atoms): 50 to 303 s each on 16 vCPUs (AMD EPYC, Intel Xeon).", "RPBE single point on a slab in our DFT code, with a search for lower electronic states, 3 runs (54 to 59 atoms): 16 to 144 s each on 16 vCPUs (AMD EPYC, Intel Xeon).", "searches for saddles and their ends with a learned potential, and not DFT (59 atoms): 39 s on one shared H100.", "rev-vdW-DF2 force constants of an adsorbate by finite differences in our DFT code, 2 runs (59 atoms): 356 to 893 s each on 16 vCPUs (AMD EPYC, Intel Xeon)."]}